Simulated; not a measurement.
{"formula": "Li3SbO3", "space_group": "I-43m", "property": "refractive index and optical absorption", "method": {"name": "r²SCAN by independent particles, moved to HSE06's gap, without excitons, local fields, phonons or spin–orbit coupling", "program": "dft", "known_error": "In our tests on 54 crystals with direct gaps over 1.2 eV, it missed the refractive index measured below the gap by 3% on average, while Abbe numbers were about a quarter too high, and absorption near the edge was often only half the measured."}, "notes": ["The onsets share the error of HSE06's gap. In our tests on 31 oxides and halides of Zn, Cd, Ga, In, Ge, Sn or Sb, HSE06's gap was nearly always narrower than the measured one, by 0.55 eV on average.", "The remaining notes are on the crystal's structure and ground state.", "The gap in r²SCAN is typically 20 to 30% too narrow, by our tests.", "With spin–orbit coupling a gap in r²SCAN is usually too narrow, so it needn't be nearer the real one than the gap without."], "caution": "Some of these results are doubtful; see the notes after them.", "values": {"refractive_index_at_long_wavelengths": 2.02, "electronic_permittivity": 4.09, "refractive_index_at_589_nm": 2.11, "abbe_number": 15, "onset_of_direct_absorption_at_1_per_μm_eV": 4.09, "onset_above_band_gap_eV": 0.14, "onset_of_direct_absorption_at_10_per_μm_eV": 4.13, "direct_absorption_at_589_nm_per_μm": 0, "efficiency_of_an_ideal_solar_cell_0.5_μm_thick_by_direct_absorption_percent": 0.0}, "structure": {"cell": {"a": 8.576}, "sites": [["Li", "24g", 0.1226, 0.1226, 0.4118], ["Sb", "8c", 0.3594, 0.3594, 0.3594], ["O", "24g", 0.1289, 0.1289, 0.6332]], "relaxed_in": "r²SCAN", "starting_structure": "a calculated one from the Materials Project"}, "ground_state": {"method": "r²SCAN", "program": "dft", "energy_above_hull_meV_per_atom": 34, "magnetic_order": "none"}, "notes_on_the_results": {"notes": ["Every transition is moved up by 0.63 eV, which makes the least direct gap 4.09 eV, as in HSE06. The band gap in HSE06 is 3.95 eV, and without phonons nothing is absorbed between the two.", "The transition across r²SCAN's least direct gap, at H, is allowed: its Kane energy 2|p|²/m is 1.17 eV, as a mean over polarisations. Several states lie at each end, and the Kane energy is summed over those at one end.", "Up to 11 eV, the mean ε₂, smoothed by 0.1 eV, has 5 peaks, of which the lowest in energy and the most prominent are 9.5 at 4.4 eV, 12 at 5.3 eV, 4.2 at 6.7 eV and 3.8 at 8.1 eV.", "Spin–orbit coupling, which is left out, narrows the least direct gap by 0.14 eV, and may move the onsets by as much."]}, "run_times": {"this_property": ["HSE06 single point with band energies (28 atoms, 3×3×3 k-mesh, bands at 3 k-points): 41 s on 16 vCPUs (Intel Xeon).", "r²SCAN single point with independent-particle optics (28 atoms, 4×4×4 k-mesh, 158 bands, k·p interpolation between the k-points): 68 s on 4 vCPUs (Intel Xeon).", "r²SCAN single point with independent-particle optics (28 atoms, 4×4×4 k-mesh, 1 k-point for the optics, 41 empty bands): 35 s on 4 vCPUs (Intel Xeon).", "Together these used 18 vCPU-minutes."]}}